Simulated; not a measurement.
{"formula": "BaTeCl6", "space_group": "C2/m", "property": "refractive index and optical absorption", "method": {"name": "r²SCAN with spin–orbit coupling, by independent particles, with the shift that would give HSE06's gap without the coupling, and without excitons, local fields or phonons", "program": "dft", "known_error": "In our tests it missed 15 measured gaps of compounds of Tl, Pb or Bi by 0.4 eV on average, mostly too low, and eight refractive indices were 4% too high."}, "notes": ["Each transition is smeared by 0.1 eV, which limits how well an onset is placed.", "The onsets share the error of HSE06's gap. In our tests on 150 semiconductors to which it gave 1 to 4 eV, HSE06 missed the measured gap by 0.3 eV on average, and was up to about 1 eV too narrow in ionic ones.", "The remaining notes are on the crystal's structure and ground state.", "The gap of a halide in r²SCAN+rVV10 is typically 25 to 35% too narrow, by our tests.", "With spin–orbit coupling a gap in r²SCAN+rVV10 is usually too narrow, so it needn't be nearer the real one than the gap without."], "caution": "The crystal's structure or ground state is in some doubt; see the notes after the results.", "structure": {"cell": {"a": 7.923, "b": 9.616, "c": 6.127, "beta": 104.57}, "sites": [["Ba", "2a", 0, 0, 0], ["Te", "2d", 0, 0.5, 0.5], ["Cl", "4i", 0.1995, 0, 0.5756], ["Cl", "8j", 0.1245, 0.3203, 0.8007]], "relaxed_in": "r²SCAN+rVV10", "starting_structure": "a calculated one from the Alexandria database"}, "values": {"refractive_index_at_long_wavelengths": 2.23, "electronic_permittivity": 4.97, "refractive_index_at_589_nm": 2.47, "refractive_index_at_589_nm_by_polarisation": {"at 34° from c": 2.39, "along b": 2.43, "at 49° from a": 2.6}, "birefringence_at_long_wavelengths": 0.172, "birefringence_at_589_nm": 0.205, "abbe_number": null, "onset_of_direct_absorption_at_1_per_μm_eV": 2.45, "onset_above_band_gap_eV": 0.02, "onset_of_direct_absorption_at_10_per_μm_eV": 2.8, "direct_absorption_at_589_nm_per_μm": 0, "efficiency_of_an_ideal_solar_cell_0.5_μm_thick_by_direct_absorption_percent": 13.0}, "ground_state": {"method": "r²SCAN+rVV10", "program": "dft", "energy_above_hull_meV_per_atom": 66, "magnetic_order": "none"}, "notes_on_the_results": {"notes": ["Every transition is moved up by 0.45 eV, which without the coupling would make the least direct gap 2.80 eV, as in HSE06. The coupling narrows r²SCAN's least direct gap by 0.36 eV, to 1.99 eV, which the shift makes 2.44 eV. It narrows r²SCAN's band gap by 0.25 eV, and the same change turns the 2.68 eV in HSE06 into 2.43 eV.", "The polarisations' onsets lie close together: their spread, from where one reaches 1 per μm to where all do, is 0.07 eV.", "Up to 9 eV, the mean ε₂, smoothed by 0.1 eV, has peaks of 6.5 at 3.5 eV, 4.2 at 5.1 eV and 3.0 at 7.8 eV.", "The mean index rises by 0.3604 from 656 to 486 nm, for an Abbe number of 4.1, which doesn't count, since the crystal absorbs at or near those wavelengths.", "Sunlight (AM1.5G) offers 7.1 mA/cm² above the band gap of 2.43 eV, of which a film 500 nm thick on a mirror, with no reflection at its front, absorbs 6.6. With only the radiative loss of a perfect absorber with that gap, a film's efficiency would be 13.0%.", "Without the coupling, by the same functional and shift, absorption would reach 1 per μm at 2.80 eV, which is 0.12 eV above its band gap of 2.68 eV; the spread between polarisations would be 0.17 eV; the index at 589 nm would be 2.43; the Abbe number would be 5.7; a film's efficiency would be 6.7%.", "The remaining notes are on the crystal's structure and ground state.", "The crystal's strongest bonds, judged by their lengths, formed layers before its relaxation, and now form a three-dimensional network."]}, "run_times": {"this_property": ["r²SCAN single point, 2 runs (8 atoms): 8 s (40 k-points) and 16 s (160 k-points) on 4 vCPUs (Intel Xeon).", "r²SCAN single point with band energies, 4 runs (8 atoms, 40 k-points): from 13 s (bands at 15 k-points) to 33 s (bands at 90 k-points) on 4 vCPUs (Intel Xeon), summing to 83 s.", "HSE06 single point with band energies (8 atoms, 48 k-points, bands at 4 k-points): 24 s on 16 vCPUs (Intel Xeon).", "r²SCAN+SOC single point with band energies (8 atoms, 40 k-points, with a search for the band edges over many further k-points): 16 s on 16 vCPUs (Intel Xeon).", "r²SCAN+SOC single point with independent-particle optics (8 atoms, 80 k-points, 2,160-point k-mesh for the optics, 160 bands): 2.9 min on 16 vCPUs (AMD EPYC).", "r²SCAN single point with independent-particle optics (8 atoms, 80 k-points, 2,160-point k-mesh for the optics, 80 bands): 25 s on 16 vCPUs (AMD EPYC).", "r²SCAN single point with independent-particle optics (8 atoms, 80 k-points, 80 bands, k·p interpolation between the k-points): 56 s on 4 vCPUs (Intel Xeon).", "Together these used 74 vCPU-minutes."]}}